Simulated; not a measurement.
{"formula": "Sc6Ru5Si", "space_group": "Cmmm", "property": "surface energy and work function", "of": {"face": "(0 1 0)", "terminations": ["Sc2RuSi, with Sc2Ru2 at 2.27 Å beneath it as cut", "Sc2Ru2, with Sc2Ru2 at 2.24 Å beneath it as cut"]}, "method": {"name": "r²SCAN on a slab", "program": "dft", "known_error": "In our r²SCAN tests, work functions were 0.2 eV too low on average and up to 0.7 (37 faces of 16 crystals), and five elements' mean surface energies within 21% of measurement; compounds' are untested."}, "notes": ["The surface stress is rough: in our test on one face of a metal, it went from 0.8 to 1.9 N/m with the mesh and the thickness.", "The slab's two sides differ, so its energy and stress are their means, and any pair of numbers is in the order of the terminations.", "The slab is bare and stoichiometric. A learned potential (PET-OMat) chose its cut and starting positions, from which r²SCAN relaxed it, with its middle held. A reconstruction may have been missed, and no other thickness was tried."], "structure": {"cell": {"a": 4.504, "b": 13.566, "c": 6.463}, "sites": [["Sc", "4k", 0, 0, 0.2397], ["Sc", "8n", 0, 0.3298, 0.246], ["Ru", "2b", 0.5, 0, 0], ["Ru", "4i", 0, 0.1661, 0], ["Ru", "4j", 0, 0.1631, 0.5], ["Si", "2c", 0.5, 0, 0.5]], "relaxed_in": "r²SCAN", "starting_structure": "a calculated one from the Alexandria database", "slab": {"atoms": 24, "thickness_A": 13.6, "surface_cell": {"a": 4.5, "b": 6.46, "gamma": 90.0}}}, "values": {"mean_surface_energy_J_per_m2": 1.83, "work_function_eV": [3.85, 4.08], "mean_tensile_surface_stress_averaged_over_directions_N_per_m": 1.9, "outer_atoms_move_out_from_slab_middle_A": [{"Sc": -0.01, "Ru": -0.09, "Si": -0.12}, {"Sc": 0.0, "Ru": -0.12}]}, "ground_state": {"method": "r²SCAN", "program": "dft", "energy_above_hull_meV_per_atom": 32, "magnetic_order": "none"}, "notes_on_the_results": {"notes": ["The cut breaks 20.6 Sc–Ru (2.73 to 2.80 Å), 13.7 Sc–Sc (3.23 Å), 6.9 Ru–Ru (3.19 Å), 6.9 Ru–Si (3.16 Å) and 6.9 Sc–Si (2.83 Å) bonds per nm², for the two new faces together."]}, "run_times": {"this_property": ["The learned potential PET-OMat, first guess at the structure, which DFT may not use (12 atoms): 12 s on 4 vCPUs (Intel Xeon).", "The learned potential PET-OMat, screening and relaxations of candidate slabs, 3 runs (at most 112 atoms): from 32 s (1 face) to 6.7 min (14 faces) on 16 vCPUs (AMD EPYC), summing to 7.8 min.", "r²SCAN relaxation in a fixed cell, 4 runs (cell with vacuum): from 49 s (24 atoms, 48 k-points, 4 steps) to 2.5 min (48 atoms, 24 k-points, 5 steps) on 16 vCPUs (Intel Xeon), summing to 6.5 min.", "r²SCAN single point, 8 runs: from 28 s (12 atoms, 1,584 k-points) to 2.2 min (60 atoms, 36 k-points, cell with vacuum) on 16 vCPUs (Intel Xeon), summing to 9.3 min.", "Together these used 6.3 vCPU-hours.", "These runs were for 4 cuts of its faces together."]}}